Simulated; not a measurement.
{"property": "how strain changes a hop's barrier", "host": "fcc Rh", "formula": "Rh", "defect": "Mn on a site of Rh paired with a vacancy of Rh", "symbol": "Mn_Rh–v_Rh", "method": "Plane-wave PAW DFT, in a supercell of 108 sites with 4×4×4 k-points, Methfessel–Paxton smearing of 0.2 eV and the defect's own symmetry, at 0 K and without vibrations, dispersion or spin–orbit coupling. The starts are the lowest form and the highest saddle of the lowest path for long-range travel that a search with elastic bands had found in r²SCAN, without strain and with an older build. That path keeps the vacancy within 3.9 Å of the guest. PBEsol relaxed the atoms to 0.005 eV/Å without strain, and to 0.01 at each strain of the series. The saddle, to twice those forces, came from a minimum-mode search on 2×2×2 k-points that tested its curvature and order once but not its ends, and was mostly followed by relaxations across that mode and our own Newton steps along it. r²SCAN and RPBE each moved the atoms again, without strain. Each method has its own lattice and elastic constants, and its cutoff's middle is 390 eV in PBEsol, 570 eV in r²SCAN and 390 eV in RPBE. Each relaxed cell was searched for lower electronic states of that symmetry. A strained one starts from the unstrained structure and magnetic order, so another form may come lower under strain. Dipoles come from the stress less the perfect supercell's, averaged over the defect's own symmetry.", "known_error": "This kind missed its check against measurements. The main methods missed five measured migration volumes, all small and four of them in metals, by 93% of their mean size on average, and one in its sign. PBEsol came within 15% on average of ten activation volumes of diffusion in Cu, Ag, Au and Al, but those are mostly the vacancy's formation. Five interstitials' anisotropies at rest in bcc metals came within 4% on average, though four were measured only as one range. No compound or saddle's anisotropy was checked. The k-mesh suits the barrier and the migration volume, in which its error mostly cancels, but is coarse for each state's own relaxation volume and dipole. ", "definitions": "Strain and stress are positive in tension. The conventional cell's a lies along x and its b in the plane of x and y, and tensors are listed as xx, yy, zz, yz, xz and xy. The elastic dipole is minus the formation energy's slope in the strain, with the atoms' chemical potentials fixed. The relaxation volume is that energy's slope in the pressure, where 1 Å³ is 6.24 meV/GPa. It's the crystal's change of volume at a fixed number of sites. An atom's listed neighbours are only its nearest, and may leave out bonds that are over about a tenth longer. So these volumes and the series leave out the new site that a vacancy's atom may take elsewhere, which its formation volume and enthalpy would include. The barrier is the saddle's energy over the lowest form's, which needn't lie beside it, and leaves out the defect's formation. The migration dipole is the saddle's less the mean over the lowest form's orientations, and a positive migration volume means that pressure raises the barrier. Under biaxial strain the crystal is a film on the named plane with a free face, and under uniaxial stress a bar along the named direction with free sides, both by linear elasticity. Slopes are for the printed orientation under each equivalent plane or direction. The series takes at each sign the one that lowers the energy most, as if the defect could turn, and does so for the form and the saddle separately, so it gives the easiest copy of this hop, which needn't be enough for long-range travel. The barrier's slopes hold only while a strain splits the lowest form's orientations by less than kT.", "notes": ["Another form lay within 0.15 eV of the lowest, and could fall below it under strain.", "At a biaxial strain of -2% in PBEsol, the saddle may have changed its form, as its spin moved."], "host_crystal": {"space_group": "Fm-3m", "a_b_c_Å": {"PBEsol": [3.78, 3.78, 3.78], "r²SCAN": [3.8, 3.8, 3.8], "RPBE": [3.853, 3.853, 3.853]}, "volume_per_atom_Å3": {"PBEsol": 13.5, "r²SCAN": 13.72, "RPBE": 14.3}, "bulk_modulus_GPa": {"PBEsol": 296, "r²SCAN": 282, "RPBE": 239}, "elastic_constants_in_PBEsol_GPa": {"C11": 473, "C12": 208, "C44": 214}}, "lowest_form": {"structure_in_PBEsol": {"point_group_within_0.04_Å": "mm2", "in_words": "One Mn has 11 Rh at 2.61 to 2.71 Å, and lies on a site of Rh, which in the perfect crystal has 12 neighbours at a mean 2.67 Å. A site of Rh, which in the perfect crystal has 12 neighbours at a mean 2.67 Å, is empty, with 1 Mn at 2.62 Å and 11 Rh at 2.62 to 2.64 Å from its middle. The largest moments, in μB, are 2.83 on Mn.", "nearest_atoms_Å": ["Mn -0.93 -0.93 0.00", "Rh 0.91 -0.94 1.85", "Rh -0.94 0.91 1.85", "Rh 0.91 -0.94 -1.85", "Rh -0.94 0.91 -1.85", "Rh -0.94 2.78 0.00", "Rh 2.78 -0.94 0.00", "Rh 0.93 2.79 1.86", "Rh 2.79 2.79 0.00", "Rh 2.79 0.93 1.86", "Rh 0.93 2.79 -1.86", "Rh 2.79 0.93 -1.86", "Rh -2.82 0.92 0.00", "Rh 0.92 -2.82 0.00", "Rh -2.84 -0.96 1.87", "Rh -0.96 -2.84 1.87", "Rh -2.84 -0.96 -1.87", "Rh -0.96 -2.84 -1.87", "Rh -2.84 -2.84 0.00"]}, "change_in_the_cell's_moment_μB": {"PBEsol": 2.1, "r²SCAN": 2.0, "RPBE": 2.2}, "guest's_moment_μB": {"PBEsol": 2.8, "r²SCAN": 3.7, "RPBE": 3.3}, "Bader_charges_and_volumes_in_PBEsol": "Mn +0.73 e and 10.5 Å³", "elastic_dipole_eV": {"PBEsol": [-10.8, -10.8, -11.3, 0.0, 0.0, 0.4], "r²SCAN": [-8.3, -8.3, -7.8, 0.0, 0.0, 0.0], "RPBE": [-7.9, -7.9, -7.8, 0.0, 0.0, 0.2]}, "relaxation_volume_Å3": {"PBEsol": -5.9, "r²SCAN": -4.6, "RPBE": -5.3}}, "saddle": {"structure_in_PBEsol": {"point_group_within_0.04_Å": "m", "in_words": "One Mn has 1 Rh at 2.33 Å and 9 Rh at 2.51 to 2.70 Å, and lies 0.20 Å from a site of Rh, which in the perfect crystal has 12 neighbours at a mean 2.67 Å. One Rh lies between the sites, with 1 Mn at 2.33 Å and 3 Rh at 2.44 to 2.56 Å. A site of Rh, which in the perfect crystal has 12 neighbours at a mean 2.67 Å, is empty, with 10 Rh at 2.58 to 2.79 Å and 1 Mn at 2.84 Å from its middle. A second has the same distances. The largest moments, in μB, are 2.39 on Mn.", "nearest_atoms_Å": ["Mn -0.73 -1.52 -0.73", "Rh 0.17 0.43 0.17", "Rh 1.26 -1.46 1.26", "Rh -0.69 2.56 -0.69", "Rh -2.56 -3.24 -0.67", "Rh -0.67 -3.24 -2.56", "Rh 1.23 2.51 1.23", "Rh -2.47 0.54 -0.62", "Rh -2.55 -1.35 -2.55", "Rh -0.62 0.54 -2.47", "Rh 1.22 -3.23 -0.68", "Rh -0.68 -3.23 1.22", "Rh 1.18 0.55 3.04", "Rh 3.04 0.55 1.18", "Rh -2.51 -1.32 1.21", "Rh 1.21 -1.32 -2.51", "Rh -2.53 0.55 3.09", "Rh 3.09 0.55 -2.53", "Rh -0.67 -1.33 3.09", "Rh 3.09 -1.33 -0.67"]}, "change_in_the_cell's_moment_μB": {"PBEsol": 1.9, "r²SCAN": 2.2, "RPBE": 2.2}, "guest's_moment_μB": {"PBEsol": 2.4, "r²SCAN": 3.5, "RPBE": 3.0}, "Bader_charges_and_volumes_in_PBEsol": "Mn +0.69 e and 9.7 Å³; Rh -0.03 e and 16.5 Å³", "elastic_dipole_eV": {"PBEsol": [-11.1, -0.3, -11.1, -0.9, -0.2, -0.9], "r²SCAN": [-8.1, 2.9, -8.1, -0.6, -0.8, -0.6], "RPBE": [-7.9, 1.9, -7.9, -0.7, -0.4, -0.7]}, "relaxation_volume_Å3": {"PBEsol": -4.0, "r²SCAN": -2.5, "RPBE": -3.1}}, "hop": {"largest_moves_between_its_ends": "Rh by (1.9, 0.0, -1.9) Å", "barrier_eV": {"PBEsol": 1.79, "r²SCAN": 1.79, "RPBE": 1.61}, "migration_dipole_eV": {"PBEsol": [-0.1, 10.7, -0.1, -0.9, -0.2, -0.9], "r²SCAN": [0.0, 11.0, 0.0, -0.6, -0.8, -0.6], "RPBE": [-0.1, 9.8, -0.1, -0.7, -0.4, -0.7]}, "migration_volume_Å3": {"PBEsol": 1.9, "r²SCAN": 2.1, "RPBE": 2.2}, "slopes_of_the_barrier": {"meV_per_%_of_biaxial_strain": {"(1 1 1)": {"PBEsol": -72, "r²SCAN": -75, "RPBE": -66}, "(1 -1 -1), (1 1 -1)": {"PBEsol": -49, "r²SCAN": -46, "RPBE": -43}, "(1 -1 1)": {"PBEsol": -34, "r²SCAN": -49, "RPBE": -39}}, "meV_per_%_of_strain_under_uniaxial_stress": {"[1 0 0], [0 0 1]": {"PBEsol": 34, "r²SCAN": 34, "RPBE": 30}, "[0 1 0]": {"PBEsol": -108, "r²SCAN": -110, "RPBE": -98}}}, "classical_rates_with_an_assumed_prefactor_of_1e13_per_s": {"at_400_°C": {"log10_of_hops_per_s": {"PBEsol": -0.4, "r²SCAN": -0.4, "RPBE": 0.9}, "factor_at_1_GPa_of_pressure": {"PBEsol": 0.82, "r²SCAN": 0.8, "RPBE": 0.79}, "range_of_the_methods_in_decades": 1.4}}}, "agreement_of_the_methods": "Each of the defect's volumes and slopes has 3 methods. Of the 8 that aren't close to zero, they agree on every sign, and their range is a median 13% of the largest size.", "series_in_PBEsol": {"hydrostatic_pressure": {"volume_change_%": [-1.5, 0.0, 1.5], "pressure_GPa": [4.63, 0.0, -4.26], "lowest_form": {"mean_distance_from_Mn_to_its_11_nearest_Rh_Å": [2.633, 2.649, 2.666], "mean_distance_from_an_empty_site_of_Rh_to_its_neighbours_Å": [2.612, 2.63, 2.648]}, "saddle": {"mean_distance_from_Mn_to_its_6_nearest_Rh_Å": [2.505, 2.519, 2.532], "mean_distance_from_an_empty_site_of_Rh_to_its_neighbours_less_any_that_has_left_its_site_Å": [2.666, 2.682, 2.699]}, "barrier_eV": [1.842, 1.789, 1.738]}, "biaxial_strain_on_(1 1 1)_unless_another_is_named": {"strain_%": [-2.0, -1.0, 0.0, 1.0, 2.0], "stress_GPa": [-14.8, -6.96, 0.0, 6.14, 11.53], "volume_change_per_unit_strain": 1.47, "lowest_form": {"plane": ["(1 1 1)", "(1 1 1)", null, "(1 -1 -1)", "(1 -1 -1)"], "mean_distance_from_Mn_to_its_11_nearest_Rh_Å": [2.615, 2.632, 2.649, 2.664, 2.679], "mean_distance_from_an_empty_site_of_Rh_to_its_neighbours_Å": [2.597, 2.613, 2.63, 2.648, 2.666]}, "saddle": {"plane": ["(1 -1 1)", "(1 -1 1)", null, "(1 1 1)", "(1 1 1)"], "mean_distance_from_Mn_to_its_6_nearest_Rh_Å": [2.487, 2.502, 2.519, 2.53, 2.541], "mean_distance_from_an_empty_site_of_Rh_to_its_neighbours_less_any_that_has_left_its_site_Å": [2.654, 2.668, 2.682, 2.697, 2.712]}, "barrier_eV": [1.833, 1.819, 1.789, 1.715, 1.632]}, "uniaxial_stress_along_[1 0 0]_unless_another_is_named": {"strain_%": [-1.0, 0.0, 1.0], "stress_GPa": [-3.49, 0.0, 3.43], "volume_change_per_unit_strain": 0.39, "lowest_form": {"direction": ["[0 0 1]", null, "[1 0 0]"], "mean_distance_from_Mn_to_its_11_nearest_Rh_Å": [2.642, 2.649, 2.652], "mean_distance_from_an_empty_site_of_Rh_to_its_neighbours_Å": [2.625, 2.63, 2.634]}, "saddle": {"direction": ["[1 0 0]", null, "[0 1 0]"], "mean_distance_from_Mn_to_its_6_nearest_Rh_Å": [2.519, 2.519, 2.531], "mean_distance_from_an_empty_site_of_Rh_to_its_neighbours_less_any_that_has_left_its_site_Å": [2.678, 2.682, 2.687]}, "barrier_eV": [1.756, 1.789, 1.682]}}, "run_times": ["PBEsol relaxation and search for lower states of the perfect supercell, in the DFT code (108 atoms): 56 s on 32 vCPUs (AMD EPYC).", "PBEsol relaxation and search for lower states, in the DFT code (107 atoms): 270 s on 32 vCPUs (AMD EPYC).", "PBEsol relaxations and searches for lower states under strain of the perfect supercell, in the DFT code, 7 runs (108 atoms): 118 to 452 s each on 32 vCPUs (AMD EPYC).", "PBEsol relaxations and searches for lower states under strain, in the DFT code, 3 runs (107 atoms): 854 to 1,755 s each on 32 vCPUs (AMD EPYC, Intel Xeon).", "PBEsol saddle search, in the DFT code (107 atoms): 866 s on 32 vCPUs (Intel Xeon).", "PBEsol saddle search and search for lower states, in the DFT code (107 atoms): 529 s on 32 vCPUs (AMD EPYC).", "PBEsol saddle searches and searches for lower states under strain, in the DFT code, 3 runs (107 atoms): 1,392 to 2,508 s each on 32 vCPUs (AMD EPYC, Intel Xeon).", "r²SCAN relaxation and search for lower states of the perfect supercell, in the DFT code (108 atoms): 160 s on 32 vCPUs (AMD EPYC).", "r²SCAN relaxation and search for lower states, in the DFT code (107 atoms): 432 s on 32 vCPUs (AMD EPYC).", "r²SCAN saddle search and search for lower states, in the DFT code (107 atoms): 1,247 s on 32 vCPUs (Intel Xeon).", "RPBE relaxation and search for lower states of the perfect supercell, in the DFT code (108 atoms): 70 s on 32 vCPUs (AMD EPYC).", "RPBE relaxation and search for lower states, in the DFT code (107 atoms): 468 s on 32 vCPUs (Intel Xeon).", "RPBE saddle search and search for lower states, in the DFT code (107 atoms): 497 s on 32 vCPUs (AMD EPYC)."]}